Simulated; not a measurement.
{"formula": "K2CO3", "space_group": "C2/c", "property": "point defect", "of": {"defect": "interstitial K"}, "method": {"name": "r²SCAN supercell at one k-point, searched from several starting structures in PBEsol, relaxed in VASP, given its energies by single points in our DFT code, corrected for its size, and set against HSE06's band edges", "program": "VASP 6.6.1 for the supercells' structures, with our DFT code for their energies, our DFT code for the band edges and the permittivity, and pydefect 0.10.1 for the correction", "known_error": "This sort of defect wasn't checked systematically, but donors' levels deeper than 0.1 eV were 0.4 eV from measured ones on average, and anion vacancies' 0.6 eV; formation energies were 0.5 eV off for Schottky and Frenkel pairs, nearly all in halides, and a like calculation of neutral oxygen vacancies was 0.8 eV off. All those tests but the oxygen vacancies' had VASP's energies for the supercells, and not our DFT code's. The cells weren't relaxed again in our DFT code, which would usually change the energies only slightly. A capture's relaxation and emission peak are more sensitive to that."}, "notes": ["Charges from +1 to −1 were calculated, in a supercell of 60 atoms whose images lie 9.5 Å apart. There, at one mean-value k-point, away from Γ, VASP relaxed seven defect structures with PBEsol, and then, with r²SCAN, the best at each charge that the defect held. A relaxation stops, often at its first step in the second functional, once it is predicted to gain under 4 meV more in the first or 8 meV in the second, and that gain is counted. One that runs out of steps may have up to 50 meV left. The size correction (after Kumagai and Oba) uses a static permittivity of 5.9 to 7.9 by axis.", "Only its likeliest places were calculated, so a lower one may have been missed. Only the nearest neighbours are listed, so longer bonds may be left out. HSE06 often makes so wide a gap too narrow, by a few tenths of an eV or, in the widest, by over 2 eV, so levels may lie further from one edge or both than is given, and one just inside the true gap may be missed. The edges' error also passes into the formation energies of charged states, and of those with a shallow or localised carrier.", "The remaining notes are on the crystal's structure and ground state.", "The gap in r²SCAN is typically 20 to 30% too narrow, by our tests."], "caution": "Some of these results are doubtful; see the notes after them.", "values": {"host_band_gap_eV": 5.79, "stable_charges": [1, 0], "further_charges_may_be_stable": true, "transition_levels": [{"charges": "+1/0", "above_valence_band_eV": 4.93, "below_conduction_band_eV": 0.86}], "formation_energy_with_fermi_level_at_valence_band_top_eV": {"+1": -2.13, "0": 2.8}, "formation_energy_with_fermi_level_in_mid_gap_eV": 0.76, "growth_for_these_energies": {"favours_the_defect": "most", "chemical_potentials_from_elements_at_0_K_eV": {"K": 0.0}, "in_equilibrium_with": ["elemental K"]}, "opposite_growth": {"chemical_potentials_from_elements_at_0_K_eV": {"K": -2.97}, "in_equilibrium_with": ["O₂ gas at 1000 K and 1 bar", "solid K₂C₂O₅ from our own calculations"], "adds_to_formation_energy_eV": 2.97}, "unpaired_electrons": {"+1": 0, "0": 1}, "capture_of_a_carrier": {"charge_before": 0, "captures": "hole", "zero_phonon_line_eV": 4.93, "relaxation_energy_eV": null, "mean_phonon_energy_meV": null, "huang_rhys_factor": null, "classical_barrier_to_nonradiative_capture_eV": null, "emission_peak_if_radiative_eV": null, "emission_width_at_300_K_eV": null}}, "structure": {"cell": {"a": 5.592, "b": 10.033, "c": 6.752, "beta": 100.83}, "sites": [["K", "4a", 0, 0, 0], ["K", "4e", 0, 0.3344, 0.25], ["C", "4e", 0, 0.6681, 0.25], ["O", "4e", 0, 0.7969, 0.25], ["O", "8f", 0.1719, 0.3959, 0.6872]], "relaxed_in": "r²SCAN", "starting_structure": "a calculated one from the Materials Project"}, "ground_state": {"method": "r²SCAN", "program": "our DFT code", "energy_above_hull_meV_per_atom": 0, "magnetic_order": "none"}, "notes_on_the_results": {"notes": ["Aligned by the mean electrostatic potential, HSE06's valence-band top lies 0.89 eV below r²SCAN's, and its conduction-band bottom 0.31 eV above r²SCAN's, whose gap is 4.60 eV with the supercell's settings. Unless it is said below, a deep level stays put while those edges move, so its depth changes by that edge's shift.", "The formation energies and levels are from single points in our DFT code with r²SCAN, at the same k-point, on the structures that VASP relaxed: the perfect cell's and the defect's at charges of +1, 0 and −1. The elements' energies are our DFT code's too, as the chemical potentials are. The structures, the spins, the orbitals that decide which states count and the relaxation that follows a capture are VASP's. So are r²SCAN's own gap and band edges above, and the energy by which the perfect crystal traps a carrier, which therefore compares only roughly with the energies here.", "At a charge of +1, it has 2 C at 2.51 to 2.74 Å, 7 O at 2.64 to 2.88 Å and 3 K at 2.77 to 3.19 Å, and one K atom has moved 1.3 Å away from it. At a charge of 0, with one unpaired electron and 43% of the atoms' spin on one C, it has 2 C at 2.56 to 2.89 Å, 5 O at 2.60 to 2.70 Å and 3 K at 2.93 to 3.30 Å, and one K atom has moved 1.0 Å away from it. At a charge of −1, it has 5 O at 2.49 to 2.74 Å, 2 C at 2.63 to 2.98 Å and 2 K at 2.92 Å, and one K atom has moved 1.0 Å away from it.", "At a charge of 0 the defect can capture a hole from the valence-band top, which frees 4.93 eV. The energy that the atoms then give to phonons is too sensitive to the small forces that were left on the initial structure, so it isn't given, and nor is what follows from it. Any error in HSE06's gap passes into these energies. The hole is taken from its band's edge, though by this method it first traps itself in this crystal, by 0.92 eV, which would lower the zero-phonon line by as much.", "At a charge of +1 and −1 at least one starting structure didn't settle, or rearranged the whole cell, and is left out. At a charge of −1 the defect has more electrons than its kind usually holds. The extra electrons may be trapped on the host's atoms beside it, and no run shows whether they would be lower if trapped far away.", "A charge more negative than 0 would be unusual for this defect, and isn't counted. Whether a charge more negative than 0 is stable isn't known, since that turns on an energy that this method can't give.", "These numbers aren't settled, and are only for information. With the Fermi level at the valence-band top, the formation energy came out at 8.31 eV at a charge of −1. Counted from the valence-band top, the runs put the level (0/−1) at 5.51 eV.", "O₂ is taken as no richer than at 1000 K and 1 bar, and all else is at 0 K. With the Fermi level less than 2.13 eV above the valence-band top its energy is below zero, so it would form until it had pushed the Fermi level back.", "Another form of this crystal is 2 meV per atom lower, so this one may be unstable to a distortion that this supercell can't hold."]}, "run_times": {"this_property": ["Our DFT code, r²SCAN single point (12 atoms, 48 k-points): 5 s on 4 vCPUs (AMD EPYC).", "Our DFT code, HSE06 single point with band energies (12 atoms, 30 k-points, bands at 1 k-point): 27 s on 16 vCPUs (AMD EPYC).", "Our DFT code, r²SCAN single point with band energies (12 atoms, 108 k-points, bands at 4 k-points): 6 s on 4 vCPUs (AMD EPYC).", "Our DFT code, r²SCAN DFPT Γ-point phonons, permittivity and Born charges with their ground state (12 atoms, 48 k-points, further k-points of its own for the field's response): 20 s on 16 vCPUs (AMD EPYC).", "pydefect, finite-size charge corrections, 9 runs: 2 to 4 s each on 4 vCPUs (AMD EPYC), summing to 23 s.", "Our DFT code, r²SCAN single point, 4 runs (1 k-point): from 25 s (61 atoms, charged cell) to 49 s (61 atoms, spin-polarised) on 4 vCPUs (Intel Xeon), summing to 2.1 min.", "Its runs, timed or not, include those on the perfect crystal, and any on an element, but not those behind its hull of competing phases."]}}